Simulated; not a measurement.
{"formula": "Na2CdOTe", "space_group": "P4/mmm", "property": "relaxed structure and formation energy", "method": {"name": "r²SCAN", "program": "dft", "known_error": "On compounds other than oxides and halides in our tests, it missed measured formation enthalpies by 0.06 eV per atom and volumes by 1.6% on average. Its competing phases and elements may have used any of our builds. Put on one zero, their energies agreed within 0.13 meV per atom in nine of ten, but about one magnetic run in fifty ended in another state."}, "notes": ["A learned potential took the relaxation's first steps, and DFT finished it. No distortion of lower symmetry was looked for, except any that an order of spins or orbitals brings, so the crystal may be unstable against one.", "The values with spin–orbit coupling rest on a further run, with no atom moved. All the others leave it out.", "The hull is built from a list of measured and predicted phases of these elements, in the same method. Most of those were relaxed by a learned potential and then loosely by DFT, which in a few left the potential's cell as it was.", "The formation energy is relative to bcc Na, hcp Cd, O₂ molecules and trigonal Te.", "Our list of phases has no other structure of this formula, so none was compared.", "Its two gaps alone don't show whether spin–orbit coupling has inverted the bands.", "The gap of an oxide of Zn, Cd, In or tetravalent Sn in r²SCAN is often half the real one."], "caution": "Some of these results are doubtful; see the notes after them.", "values": {"formation_energy_eV_per_atom": -1.141, "energy_above_hull_meV_per_atom": 39, "cohesive_energy_eV_per_atom": 2.81, "band_gap_eV": 0.13, "gap_is_direct": true, "least_direct_gap_eV": 0.13, "density_g_per_cm3": 5.19, "volume_Å3_per_atom": 19.32, "magnetic_order": "none", "formation_energy_with_spin_orbit_eV_per_atom": -1.137, "band_gap_with_spin_orbit_eV": 0.06, "least_direct_gap_with_spin_orbit_eV": 0.11, "dimensions_of_bonding": 3, "is_polar": false, "nearest_neighbours_Å": {"Cd–O": 2.23, "Na–O": 2.33, "Na–Te": 3.22}, "neighbours": {"Na": "2 O at 2.33 Å (180° apart), 4 Cd at 3.22 Å and 4 Te at 3.22 Å [NaO₂Te₄ octahedron]", "Cd": "2 O at 2.23 Å (180° apart), 8 Na at 3.22 Å and 4 Te at 3.29 Å [CdO₂Te₄ octahedron]", "O": "2 Cd at 2.23 Å and 4 Na at 2.33 Å", "Te": "8 Na at 3.22 Å and 4 Cd at 3.29 Å"}, "shortest_distances_of_other_pairs_Å": {"Na–Na": 3.29}, "lowest_mixture_of_other_formulas": [{"formula": "Na2Te", "space_group": "Fm-3m", "share_of_atoms": 0.6, "formation_energy_eV_per_atom": -1.128, "structure_is_from": "the Materials Project"}, {"formula": "CdO", "space_group": "Fm-3m", "share_of_atoms": 0.4, "formation_energy_eV_per_atom": -1.257, "structure_is_from": "the Materials Project"}], "energy_above_that_mixture_meV_per_atom": 39}, "structure": {"cell": {"a": 4.654, "c": 4.461}, "sites": [["Na", "2e", 0, 0.5, 0.5], ["Cd", "1a", 0, 0, 0], ["O", "1b", 0, 0, 0.5], ["Te", "1c", 0.5, 0.5, 0]], "relaxed_in": "r²SCAN", "before_relaxation": {"source": "a calculated one from the Alexandria database", "space_group": "P4/mmm", "cell": {"a": 4.715, "c": 4.539}, "sites": [["Na", "2e", 0, 0.5, 0.5], ["Cd", "1a", 0, 0, 0], ["O", "1b", 0, 0, 0.5], ["Te", "1c", 0.5, 0.5, 0]]}}, "notes_on_the_results": {"notes": ["With a gap as narrow as this crystal's, r²SCAN can put the wrong valley lowest, as it does in Ge.", "Through its 2 O and 4 Te, Na shares faces with 4 Na and 4 Cd, edges with 4 Na, and corners with 14 Na (Na–O/Te–Na 119 to 180°) and 8 Cd. Through its 2 O and 4 Te, Cd shares faces with 8 Na, edges with 4 Cd, and corners with 16 Na and 6 Cd (Cd–O/Te–Cd 180°).", "No moments survive from a start with parallel spins.", "The band gap is direct, at M."]}, "run_times": {"relaxation_and_ground_state": ["The learned potential PET-MAD, first guess at the structure, which DFT may not use (5 atoms): 18 s on 4 vCPUs (AMD EPYC).", "r²SCAN single point, 3 runs (5 atoms): from 3 s (128 k-points) to 9 s (384 k-points) on 4 vCPUs (Intel Xeon), summing to 20 s.", "r²SCAN relaxation (5 atoms, 200 k-points, 4 steps): 11 s on 4 vCPUs (Intel Xeon).", "r²SCAN single point with band energies, 3 runs (5 atoms, 250 k-points): from 8 s (bands at 24 k-points) to 13 s (bands at 138 k-points) on 4 vCPUs (Intel Xeon), summing to 29 s.", "r²SCAN+SOC single point with band energies (5 atoms, 128 k-points, bands at 10 k-points): 14 s on 4 vCPUs (Intel Xeon).", "r²SCAN+SOC single point with band energies (5 atoms, 128 k-points, with a search for the band edges over many further k-points): 7 s on 16 vCPUs (Intel Xeon).", "Together these used 8.0 vCPU-minutes."]}}